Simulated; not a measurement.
{"formula": "Sc3ZrSn2C2", "space_group": "P3m1", "property": "relaxed structure and formation energy", "method": {"name": "r²SCAN", "program": "dft", "known_error": "On alloys and other crystals with few anions or none in our tests, it missed measured formation enthalpies by 0.05 eV per atom and volumes by 1.5% on average. Its competing phases and elements may have used any of our builds. Put on one zero, their energies agreed within 0.13 meV per atom in nine of ten, but about one magnetic run in fifty ended in another state."}, "notes": ["A learned potential took the relaxation's first steps, and DFT finished it. No distortion of lower symmetry was looked for, except any that an order of spins or orbitals brings, so the crystal may be unstable against one.", "The values with spin–orbit coupling rest on a further run, with no atom moved. All the others leave it out.", "The hull is built from a list of measured and predicted phases of these elements, in the same method. Most of those were relaxed by a learned potential and then loosely by DFT, which in a few left the potential's cell as it was.", "In our tests the cohesive energies of 22 transition metals missed by 0.4 eV per atom on average, and a compound carries its elements' errors in proportion.", "The states at the Fermi level are averaged over about 0.1 eV.", "A label such as Sc1 counts that element's sites, in the structure's order.", "Our list of phases has no other structure of this formula, so none was compared.", "r²SCAN puts grey tin, the reference for Sn, about 0.1 eV per atom too far below white tin, the metal (against the real difference in Mehl et al., arXiv:2010.07168). So a metal's formation energy can be about 0.1 eV too high for each Sn atom, as our fit to measured intermetallics also finds, with a wide scatter. That changes its energy above the hull only where elemental Sn is a competing phase."], "structure": {"cell": {"a": 3.378, "c": 14.716}, "sites": [["Sc", "1a", 0, 0, 0], ["Sc", "1a", 0, 0, 0.3344], ["Sc", "1b", "1/3", "2/3", 0.4987], ["Zr", "1b", "1/3", "2/3", 0.8328], ["Sn", "1a", 0, 0, 0.6675], ["Sn", "1b", "1/3", "2/3", 0.1666], ["C", "1c", "2/3", "1/3", 0.4174], ["C", "1c", "2/3", "1/3", 0.9148]], "relaxed_in": "r²SCAN", "before_relaxation": {"source": "a calculated one from the Open Quantum Materials Database", "space_group": "P3m1", "cell": {"a": 3.374, "c": 14.857}, "sites": [["Sc", "1a", 0, 0, 0], ["Sc", "1a", 0, 0, 0.3356], ["Sc", "1b", "1/3", "2/3", 0.4981], ["Zr", "1b", "1/3", "2/3", 0.834], ["Sn", "1a", 0, 0, 0.6679], ["Sn", "1b", "1/3", "2/3", 0.1669], ["C", "1c", "2/3", "1/3", 0.4175], ["C", "1c", "2/3", "1/3", 0.9165]]}}, "values": {"formation_energy_eV_per_atom": -0.818, "energy_above_hull_meV_per_atom": 3, "cohesive_energy_eV_per_atom": 5.76, "band_gap_eV": 0.0, "states_at_fermi_level_per_eV_per_atom": 0.38, "unenhanced_sommerfeld_coefficient_mJ_per_K2_per_mol_of_atoms": 0.89, "density_g_per_cm3": 5.57, "volume_Å3_per_atom": 18.17, "magnetic_order": "none", "formation_energy_with_spin_orbit_eV_per_atom": -0.819, "band_gap_with_spin_orbit_eV": 0.0, "states_at_fermi_level_with_spin_orbit_per_eV_per_atom": 0.38, "dimensions_of_bonding": 3, "is_polar": true, "nearest_neighbours_Å": {"Sc–C": 2.29, "Zr–C": 2.29, "Zr–Sn": 3.12, "Sc–Sn": 3.13}, "neighbours": {"Sc1": "3 C at 2.32 Å, 3 Sn at 3.13 Å, 3 Zr at 3.14 Å and 6 Sc at 3.38 Å", "Sc2 and Sc3": "3 C at 2.29 to 2.30 Å, 9 Sc at 3.11 to 3.38 Å and 3 Sn at 3.15 to 3.16 Å", "Zr": "3 C at 2.29 Å, 3 Sn at 3.12 Å, 3 Sc at 3.14 Å and 6 Zr at 3.38 Å", "Sn1": "3 Zr at 3.12 Å, 3 Sc at 3.16 Å and 6 Sn at 3.38 Å [anticuboctahedron]", "Sn2": "6 Sc (3 at 3.13 and 3 at 3.15 Å) and 6 Sn at 3.38 Å [anticuboctahedron]", "C1": "6 Sc (3 at 2.29 and 3 at 2.30 Å) [CSc₆ octahedron, angles 85 to 95°]", "C2": "3 Zr at 2.29 Å and 3 Sc at 2.32 Å [CZr₃Sc₃ octahedron, angles 86 to 95°]"}, "lowest_mixture_of_other_formulas": [{"formula": "Sc2SnC", "space_group": "P6_3/mmc", "share_of_atoms": 0.5, "formation_energy_eV_per_atom": -0.786, "structure_is_from": "OQMD"}, {"formula": "Zr4SnC3", "space_group": "P6_3/mmc", "share_of_atoms": 0.25, "formation_energy_eV_per_atom": -0.965, "structure_is_by_analogy": true}, {"formula": "Sc4Sn2C", "space_group": "I4/mmm", "share_of_atoms": 0.219, "formation_energy_eV_per_atom": -0.855, "structure_is_from": "Alexandria"}, {"formula": "Sn", "share_of_atoms": 0.031}], "energy_above_that_mixture_meV_per_atom": 3}, "notes_on_the_results": {"notes": ["Through its 3 C, Sc1 shares edges with 3 Zr, and corners with 6 Sc (Sc–C–Sc 94°) and 3 Zr. Through their 3 C, Sc2 and Sc3 each share edges with 3 Sc, and corners with 9 Sc (Sc–C–Sc 94 to 179°). Through its 3 C, Zr shares edges with 3 Sc, and corners with 3 Sc and 6 Zr (Zr–C–Zr 95°). That count leaves out Sn.", "The formation energy is relative to hcp Sc (ferromagnetic in r²SCAN, unlike the real metal; the moments lower that metal by about 40 meV per Sc atom), ω-Zr (lower in r²SCAN than its usual form), grey Sn and graphite.", "No lower state came from starting with parallel spins."]}, "run_times": {"relaxation_and_ground_state": ["The learned potential PET-MAD, first guess at the structure, which DFT may not use (8 atoms): 10 s on 4 vCPUs (AMD EPYC).", "r²SCAN single point, 5 runs (8 atoms): from 11 s (324 k-points, light settings) to 23 s (900 k-points) on 4 vCPUs (AMD EPYC), summing to 86 s.", "r²SCAN relaxation (8 atoms, 288 k-points, 5 steps): 27 s on 4 vCPUs (AMD EPYC).", "r²SCAN relaxation (8 atoms, 900 k-points, 5 steps): 16 s on 16 vCPUs (AMD EPYC).", "r²SCAN single point with band energies (8 atoms, 432 k-points, bands at 211 k-points): 15 s on 16 vCPUs (AMD EPYC).", "r²SCAN single point with density of states (8 atoms, 162 k-points, 1,296-point k-mesh for the density of states): 22 s on 4 vCPUs (AMD EPYC).", "r²SCAN+SOC single point with density of states (8 atoms, 162 k-points, 1,296-point k-mesh for the density of states): 23 s on 16 vCPUs (AMD EPYC).", "Together these used 24 vCPU-minutes."]}}